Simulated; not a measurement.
{"formula": "SrCuSF", "space_group": "P4/nmm", "property": "point defect", "of": {"defect": "F vacancy"}, "method": {"name": "DD-RSH-CAM supercell at one k-point, with the atoms held where r²SCAN left them after a search in PBEsol, and corrected for its size", "program": "VASP 6.6.1, with our DFT code for the band gap and the permittivities, and pydefect 0.10.1 for the correction", "known_error": "Seven anion vacancies' levels were 0.2 eV from measured ones on average."}, "notes": ["Charges from +1 to −1 were calculated, in a supercell of 64 atoms whose images lie 11.1 Å apart. There, at one mean-value k-point, away from Γ, VASP relaxed six defect structures with PBEsol, and then, with r²SCAN, the best at each charge that the defect held. A relaxation stops, often at its first step in the second functional, once it is predicted to gain under 4 meV more in the first or 8 meV in the second, and that gain is counted. One that runs out of steps may have up to 50 meV left. The size correction (after Kumagai and Oba) uses a static permittivity of 10.9 to 13.3 by axis.", "The remaining notes are on the crystal's structure and ground state.", "r²SCAN puts Cu's and Ag's filled d levels too high, so such a compound's gap is typically 0.6 to 1.1 eV too narrow, and can close."], "caution": "Some of these results are doubtful; see the notes after them.", "values": {"stable_charges": null, "transition_levels": null}, "structure": {"origin_choice": 2, "cell": {"a": 3.935, "c": 8.664}, "sites": [["Sr", "2c", 0.25, 0.25, 0.3308], ["Cu", "2a", 0.75, 0.25, 0], ["S", "2c", 0.25, 0.25, 0.8396], ["F", "2b", 0.75, 0.25, 0.5]], "relaxed_in": "r²SCAN", "starting_structure": "a calculated one from the Materials Project"}, "ground_state": {"method": "r²SCAN", "program": "our DFT code", "energy_above_hull_meV_per_atom": 0, "magnetic_order": "none"}, "notes_on_the_results": {"notes": ["VASP then ran DD-RSH-CAM on three of the defect's structures and on the perfect cell, with the atoms held. Those are the states that were stable in r²SCAN or might become so, and the hybrid hasn't tested any other charge. The valence-band top is the perfect cell's highest level, moved by r²SCAN's step from its k-point to the true top, and the gap of 3.9 eV is DD-RSH-CAM's by our DFT code. DD-RSH-CAM's share of exact exchange falls from 100% at short range to 20% at long range, which is the inverse of the crystal's electronic permittivity, and is half way between at 0.4 Å. In our tests DD-RSH-CAM gives Cu₂O its measured gap, but makes those of CuCl, CuBr and CuI 0.5 to 0.8 eV too wide.", "Its levels in DD-RSH-CAM aren't settled, since at a charge of −1 a carrier has a wide orbital, which in so small a cell gains up to 0.4 eV too much by exchange with itself.", "Counting from the valence-band top, the study from r²SCAN's energies, in HSE06's gap of 2.9 eV, has (+1/0) at 2.03 eV. That puts (+1/0) 0.84 eV below HSE06's conduction-band bottom.", "These further numbers aren't settled. By DD-RSH-CAM's own states, at +1, 0 and −1, (+1/0) lies 1.29 eV below the conduction-band bottom, and (0/−1) lies 0.07 eV below the conduction-band bottom. The energy of so spread an electron depends on the cell. At its one k-point, the perfect crystal's lowest empty level lies 0.55 eV above the conduction-band bottom, and the electron gains up to 0.36 eV by exchange with itself."]}, "run_times": {"this_property": ["Our DFT code, r²SCAN DFPT permittivity and Born charges with their ground state (8 atoms, 100 k-points, further k-points of its own for the field's response): 38 s on 4 vCPUs (AMD EPYC).", "Our DFT code, RPA@r²SCAN dielectric matrix at one q-point with its ground state (8 atoms, 4 k-points, 1,204 empty bands, 150 eV screening cutoff): 20 s on 16 vCPUs (AMD EPYC).", "Our DFT code, DD-RSH-CAM single point (8 atoms, 64 k-points): 21 s on 16 vCPUs (AMD EPYC).", "Our DFT code, r²SCAN single point (8 atoms, 64 k-points): 7 s on 4 vCPUs (AMD EPYC).", "Our DFT code, HSE06 single point (8 atoms, 64 k-points): 14 s on 16 vCPUs (AMD EPYC).", "Our DFT code, r²SCAN single point with band energies (8 atoms, 128 k-points, bands at 4 k-points): 9 s on 4 vCPUs (AMD EPYC).", "Our DFT code, r²SCAN DFPT Γ-point phonons, permittivity and Born charges with their ground state (8 atoms, 100 k-points, further k-points of its own for the field's response): 30 s on 16 vCPUs (AMD EPYC).", "pydefect, finite-size charge corrections, 7 runs: 2 to 3 s each on 4 vCPUs (Intel Xeon), summing to 15 s.", "Its runs, timed or not, include those on the perfect crystal, and the semilocal search for the defect's structures."]}}